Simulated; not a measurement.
{"formula": "AgBi3O2(PO4)2", "space_group": "P1", "property": "point defect", "of": {"defect": "Sr on Ag's site"}, "method": {"name": "r²SCAN supercell at one k-point, searched from several starting structures in PBEsol, corrected for its size, and set against HSE06's band edges", "program": "VASP 6.6.1, with our DFT code for the band edges and the permittivity, and pydefect 0.10.1 for the correction"}, "notes": ["Charges from +1 to −1 were calculated, in a supercell of 80 atoms whose images lie 10.8 Å apart. There, at one mean-value k-point, away from Γ, VASP relaxed eleven defect structures with PBEsol, and then, with r²SCAN, the best at each charge that the defect held. A relaxation stops, often at its first step in the second functional, once it is predicted to gain under 4 meV more in the first or 8 meV in the second, and that gain is counted. One that runs out of steps may have up to 50 meV left. The size correction (after Kumagai and Oba) uses a static permittivity of 17 to 32 by axis.", "The remaining notes are on the crystal's structure and ground state.", "r²SCAN puts Cu's and Ag's filled d levels too high, so such a compound's gap is typically 0.8 to 1.5 eV too narrow, and can close.", "With spin–orbit coupling a gap in r²SCAN is usually too narrow, so it needn't be nearer the real one than the gap without."], "caution": "Some of these results are doubtful; see the notes after them.", "values": {"host_band_gap_eV": 3.72, "stable_charges": [1, 0, -1], "transition_levels": [{"charges": "+1/0", "above_valence_band_eV": 2.8, "below_conduction_band_eV": 0.92, "kind": "electron localised at the defect"}, {"charges": "0/-1", "above_valence_band_eV": null, "below_conduction_band_eV": null}], "formation_energy_with_fermi_level_at_valence_band_top_eV": {"+1": 0.19, "0": 2.99, "-1": 6.32}, "formation_energy_with_fermi_level_in_mid_gap_eV": 2.05, "growth_for_these_energies": {"chemical_potentials_from_elements_at_0_K_eV": {"Sr": -7.98, "Ag": 0.0}, "in_equilibrium_with": ["elemental Ag", "solid AgBi₆O₄(PO₄)₄ (structure by analogy)", "solid Bi₃O₃(PO₄) (structure by analogy)", "solid BiPO₄ from the Materials Project", "solid SrBi₆O₄(PO₄)₄ from the Materials Project"]}, "unpaired_electrons": {"+1": 0, "0": 1, "-1": 0}, "capture_of_a_carrier": {"charge_before": 0, "captures": "hole", "zero_phonon_line_eV": 2.8, "relaxation_energy_eV": 1.25, "mean_phonon_energy_meV": 43, "huang_rhys_factor": 29.3, "classical_barrier_to_nonradiative_capture_eV": 0.48, "emission_peak_if_radiative_eV": 1.55, "emission_width_at_300_K_eV": 0.66}}, "structure": {"cell": {"a": 5.673, "b": 6.636, "c": 6.885, "alpha": 105.64, "beta": 109.56, "gamma": 99.34}, "sites": [["Ag", "1a", 0, 0, 0], ["Bi", "1a", 0.18, 0.5857, 0.072], ["Bi", "1a", 0.4304, 0.1922, 0.7336], ["Bi", "1a", 0.7499, 0.4104, 0.327], ["P", "1a", 0.3911, 0.6506, 0.6555], ["P", "1a", 0.8098, 0.9665, 0.4295], ["O", "1a", 0.2112, 0.6411, 0.4251], ["O", "1a", 0.2132, 0.5123, 0.7303], ["O", "1a", 0.3527, 0.3189, 0.064], ["O", "1a", 0.5036, 0.8876, 0.8157], ["O", "1a", 0.5965, 0.0818, 0.4408], ["O", "1a", 0.6054, 0.5406, 0.6436], ["O", "1a", 0.6696, 0.7254, 0.2754], ["O", "1a", 0.8249, 0.3502, 0.0138], ["O", "1a", 0.9751, 0.0839, 0.3334], ["O", "1a", 0.9912, 0.9746, 0.6555]], "relaxed_in": "r²SCAN", "starting_structure": "a guess, made by putting other elements into another crystal's structure, and relaxing or resizing it with learned potentials"}, "ground_state": {"method": "r²SCAN", "program": "our DFT code", "energy_above_hull_meV_per_atom": 5, "magnetic_order": "none"}, "notes_on_the_results": {"notes": ["Aligned by the mean electrostatic potential, HSE06's valence-band top lies 0.85 eV below r²SCAN's, and its conduction-band bottom 0.29 eV above r²SCAN's, whose gap is 2.58 eV with the supercell's settings. These values leave out spin–orbit coupling, which narrows the ground state's gap by 0.46 eV. Unless it is said below, a deep level stays put while those edges move, so its depth changes by that edge's shift.", "At the level (+1/0) the electron is localised on and around one Bi (one with 5 O neighbours). Its energy is taken from the orbital that it fills, in the distorted cell with that orbital empty, since r²SCAN would spread it out, and moves with the conduction-band bottom from r²SCAN to HSE06. The level (0/−1) isn't settled, since if the localised electron comes out too deep, it comes out too near the conduction band. The crossing (+1/−1) doesn't depend on that, and lies 3.06 eV above the valence-band top.", "At a charge of +1, it has 5 O at 2.37 to 2.56 Å, where Ag had 5 O at 2.27 to 2.66 Å. At a charge of −1, it has 6 O at 2.40 to 2.80 Å, where Ag had 5 O at 2.27 to 2.66 Å, and one O atom has moved 1.1 Å off its site. At a charge of 0 the defect has the localised electron. 44% of its orbital is on one Bi, with 22% on one Ag and 8% on one O nearby. The Bi's 5 bonds to O, of 2.18 to 2.49 Å, lengthen by between 0.02 and 0.55 Å. The Bi moves 0.19 Å relative to those neighbours.", "By these energies the crystal can't form from O₂ at 1000 K and 1 bar (−1.10 eV for O), so, of the growths that its competing phases allow, the one that needs the least of that gas is taken, whether or not it is the best. These energies put the crystal 5 meV per atom above its competing phases of other formulas, which is within the functional's error, so it is taken as level with them, which narrows the chemical potentials' range or fixes them.", "At a charge of 0 the defect can capture a hole from the valence-band top, which frees 2.80 eV. The atoms then move, by 4.8 amu^½ Å in mass-weighted distance, and give 1.25 eV to phonons, so the emission peaks at 1.55 eV. Of that relaxation, 0.33 eV is the correction for the cell's size, mostly for the ions' polarisation beyond it. The motion and its forces are only those within the cell. By the forces that set off that motion, the phonons' mean energy is 43 meV, and so the Huang–Rhys factor is 29. That makes the band 0.54 eV wide at half its height in the cold, and 0.66 eV at 300 K. The two states' parabolas cross 0.48 eV up, which is the classical barrier to capture without light. Any error in HSE06's gap passes into these energies. Stiff modes rule the phonons' mean energy, so the Huang–Rhys factor is a lower bound. The hole is taken from its band's edge, though by this method it first traps itself in this crystal, by 0.95 eV, which would lower the zero-phonon line by as much. In our tests in GaN, this method's emission peaks were 0.15 to 0.9 eV too low.", "At a charge of −1 the extra electrons spread widely from each of the search's usual starting structures that settled in PBEsol, whose conduction band lies too low. So four distorted starting structures were relaxed again at a k-point where that band lies 0.33 eV higher. The lowest structure that kept those electrons localised was relaxed in r²SCAN at the usual k-point, and kept them there too.", "By this method an electron also traps itself in the perfect crystal, by 0.75 eV, so no more than the rest of its depth binds it to the defect.", "These numbers aren't settled, and are only for information. Counted from the valence-band top, the runs put the level (0/−1) at 3.32 eV.", "The charge 0 is stable by only 0.26 eV, which is within this method's error, so it may not be stable at all. Only the nearest neighbours are listed, so longer bonds may be left out. In such a compound of Bi, HSE06's gap may be too wide as well as too narrow, and the levels' depths err with it. The edges' error also passes into the formation energies of charged states, and of those with a shallow or localised carrier."], "on_the_method": {"known_error": "Twenty donors' levels were 0.15 eV from measured ones on average, but the seven deeper than 0.1 eV were 0.4 off and the worst 1.4; formation energies were 0.5 eV off for Schottky and Frenkel pairs, nearly all in halides, and a like calculation of neutral oxygen vacancies was 0.8 eV off."}}, "run_times": {"this_property": ["Our DFT code, r²SCAN single point (16 atoms, 48 k-points): 19 s on 4 vCPUs (AMD EPYC).", "Our DFT code, HSE06 single point with band energies (16 atoms, 48 k-points, bands at 3 k-points): 3.0 min on 16 vCPUs (AMD EPYC).", "Our DFT code, r²SCAN single point with band energies (16 atoms, 100 k-points, bands at 4 k-points): 12 s on 16 vCPUs (AMD EPYC).", "Our DFT code, r²SCAN DFPT Γ-point phonons, permittivity and Born charges with their ground state (16 atoms, 80 k-points, further k-points of its own for the field's response): 92 s on 16 vCPUs (AMD EPYC).", "pydefect, finite-size charge corrections, 16 runs: 2 to 5 s each on 4 vCPUs (AMD EPYC), summing to 47 s.", "Its runs, timed or not, include those on the perfect crystal, and any on an element, but not those behind its hull of competing phases."]}}